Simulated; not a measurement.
{"formula": "BaYAuSi3", "space_group": "Fmmm", "property": "optical response and colour of a metal", "method": {"name": "r²SCAN", "program": "dft", "known_error": "In our tests on 21 metals, its reflectance near 633 nm missed the measured one by 4 percentage points in the median, but by 19 to 28 in copper, TiN and AuAl₂, and in an earlier test by 38 in VN."}, "notes": ["The spectrum is that of independent particles, without local fields or spin–orbit coupling. The free electrons' damping isn't calculated, but taken as 0.1 eV. The transitions between bands are smeared by 0.1 eV, and their lifetimes, which would smooth peaks and dips, are left out.", "A reflectance is a flat surface's at normal incidence, and the colour is that of its mirror reflection in daylight. They and ε are means over polarisations. The film is free-standing and has that mean ε, and the sunlight is AM1.5G. The sphere is far smaller than the wavelength, and a value for a range is a mean over photon energy.", "The lowest plasmon is taken as the first energy at which ε₁ rises through zero with an ε₂ under 2, or under 5 if that zero is sharp. The strongest peak of energy loss can lie far higher. Over 8 eV ε₁ often grazes zero, so the plasmon can be many eV wide, and another zero could have counted. Its energy hasn't been tested against measurement."], "structure": {"cell": {"a": 8.347, "b": 9.16, "c": 14.438}, "sites": [["Ba", "8h", 0, 0.2496, 0], ["Y", "8f", 0.25, 0.25, 0.25], ["Au", "8i", 0, 0, 0.3285], ["Si", "8i", 0, 0, 0.1653], ["Si", "16n", 0.2466, 0, 0.0863]], "relaxed_in": "r²SCAN", "starting_structure": "a calculated one from the Open Quantum Materials Database"}, "values": {"unscreened_plasma_energy_of_free_electrons_eV": 2.89, "least_unscreened_plasma_energy_over_polarisations_eV": 2.59, "polarisation_of_plasmon_and_onset": "along a", "lowest_plasmon_eV": 12.65, "interband_onset_eV": null, "reflectance_percent": {"450 nm": 44, "550 nm": 47, "633 nm": 47, "650 nm": 46}, "permittivity_at_633_nm": {"ε1": 9.9, "ε2": 20}, "interband_ε2": {"0.5 eV": 22, "0.75 eV": 14, "1 eV": 8.9, "1.25 eV": 8.0, "1.5 eV": 15, "2 eV": 19, "3 eV": 14, "5 eV": 8.6}, "colour_CIELAB": {"L*": 74, "a*": 0, "b*": 3, "C*": 3}, "sunlight_absorbed_by_an_opaque_piece_percent": 55, "daylight_through_a_10_nm_film_percent": 25, "width_of_hyperbolic_range_eV": 0.0, "absorption_of_a_small_sphere_in_water_um2_per_um3": {"400 to 700 nm": 13, "700 to 1350 nm": 5.1}, "mean_interband_ε2_from_800_to_2500_nm": 12}, "ground_state": {"method": "r²SCAN", "program": "dft", "energy_above_hull_meV_per_atom": 101, "magnetic_order": "none"}, "notes_on_the_results": {"notes": ["The free electrons' plasma energy is 2.89 eV (3.1 along a, 2.6 along b and 3.0 along c). The plasmon is given for light polarised along a, where the crystal conducts best. That polarisation's ε₁ first rises through zero at 0.76 eV, but with an ε₂ of 9.8 that is too damped to count as a plasmon. The lowest zero that is sharp, or has little loss, is the plasmon at 12.65 eV.", "Up to 8 eV, the mean ε₂ of the transitions between bands has a local peak of 19 at 2.0 eV. For light polarised along a, the ε₂ of the transitions between bands is already over 1 at 0.3 eV, the lowest energy that is looked at, so no onset is given. A clear window, in which it stays under 1 just above the plasmon, is looked for only where the plasmon lies under 5 eV.", "At 633 nm, by axis, ε is 16 + 21i along a, 6.1 + 9.7i along b and 8.0 + 28i along c. Depending on the polarisation, it reflects 50% along a, 35% along b and 55% along c, a contrast of 20 points.", "Between 0.5 and 5 eV, a small sphere of it in water absorbs with its most prominent peak at 0.98 eV, where its cross-section for each volume is 6.9 μm² per μm³ and ε is 0.26 + 10i for the polarisation that absorbs most. By 5 eV that cross-section has risen further, to 56. The sphere's plasmon needs ε₁ near −3.5 and a small ε₂.", "From 3.35 eV to 5.84 eV, ε₁ is negative for one polarisation and positive for another, and that is the widest of several such stretches. But to count as hyperbolic it has to be larger in size than ε₂ in both, and no such range is 0.05 eV wide. Within that stretch it comes nearest at 3.92 eV, where ε is −2.0 + 14i along a, 4.1 + 8.2i along b and −4.8 + 11i along c."]}, "run_times": {"this_property": ["r²SCAN single point with independent-particle optics (12 atoms, 243 k-points, 151 bands, k·p interpolation between the k-points): 83 s on 4 vCPUs (AMD EPYC)."]}}